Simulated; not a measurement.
{"formula": "Sr3AlAs3", "space_group": "Cmce", "property": "band gap", "method": {"name": "HSE06, without phonons or spin–orbit coupling, but for the values that name the coupling", "program": "dft", "known_error": "In our tests on 150 semiconductors to which it gave 1 to 4 eV, HSE06 missed the measured gap by 0.3 eV on average, and was up to about 1 eV too narrow in ionic ones."}, "notes": ["In our tests on 16 gaps under 4 eV, HSE06 with the coupling was 0.2 eV narrower than measured on average, and it can be 1 eV narrower in an ionic crystal."], "caution": "The crystal's structure or ground state is in some doubt; see the notes after the results.", "values": {"band_gap_eV": 1.58, "gap_type": "direct", "valence_top_at": "Γ", "conduction_bottom_at": "Γ", "least_direct_gap_eV": 1.58, "band_gap_with_spin_orbit_eV": 1.53}, "structure": {"cell": {"a": 19.129, "b": 6.564, "c": 12.688}, "sites": [["Sr", "8f", 0, 0.174, 0.1512], ["Sr", "16g", 0.1769, 0.1877, 0.8687], ["Al", "8d", 0.4153, 0, 0], ["As", "8f", 0, 0.2096, 0.3976], ["As", "16g", 0.1586, 0.2042, 0.6201]], "relaxed_in": "r²SCAN+rVV10", "starting_structure": "a measured one from the Crystallography Open Database"}, "ground_state": {"method": "r²SCAN+rVV10", "program": "dft", "energy_above_hull_meV_per_atom": 0, "band_gap_eV": 1.27, "magnetic_order": "none"}, "notes_on_the_results": {"notes": ["The gap with spin–orbit coupling is HSE06's, less the 0.05 eV that the coupling takes from the gap in r²SCAN on this structure.", "The remaining notes are on the crystal's structure and ground state.", "Learned potentials relaxed some other structures of this formula and put them higher, and DFT didn't calculate them, so one may still be lower."]}, "run_times": {"this_property": ["HSE06 single point with band energies (28 atoms, 12 k-points, bands at 3 k-points): 42 s on 32 vCPUs (AMD EPYC).", "r²SCAN single point (28 atoms, 12 k-points): 18 s on 4 vCPUs (AMD EPYC).", "r²SCAN single point (28 atoms, 48 k-points): 16 s on 16 vCPUs (AMD EPYC).", "r²SCAN single point with band energies (28 atoms, 12 k-points, bands at 31 k-points): 17 s on 16 vCPUs (AMD EPYC).", "r²SCAN single point with band energies (28 atoms, 12 k-points, bands at 4 k-points): 22 s on 4 vCPUs (AMD EPYC).", "r²SCAN+SOC single point with band energies (28 atoms, 12 k-points, with a search for the band edges over many further k-points): 27 s on 16 vCPUs (AMD EPYC).", "Together these used 41 vCPU-minutes.", "Of these, the runs added for a study of the band edges with spin–orbit coupling (methods run: r²SCAN, r²SCAN+SOC) used 19 vCPU-minutes.", "A calculation may also rest on runs that weren't added for it."]}}